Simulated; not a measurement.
{"formula": "Sn(NH2)2F2", "space_group": "C2/m", "property": "lattice thermal conductivity", "of": {"temperature_K": 600}, "method": {"name": "the phonons' Boltzmann equation with three-phonon, four-phonon and isotope scattering, and wave-like tunnelling between branches, on forces from r²SCAN+rVV10", "program": "The DFT code, phono3py 4.13 and FourPhonon 1.3, with our own scripts for the force constants", "known_error": "In our tests near 300 K, some in PBEsol, crystals that were too anharmonic for this method or had imaginary modes came out at 0.3 to 4 times the measured value."}, "notes": ["Wavevectors q are in the reciprocal axes of the conventional cell.", "The values leave out spin–orbit coupling.", "The remaining notes are on the crystal's structure and ground state.", "The gap in r²SCAN+rVV10 is typically 20 to 30% too narrow, by our tests."], "caution": "Some of these results are doubtful; see the notes after them.", "structure": {"cell": {"a": 10.676, "b": 3.265, "c": 4.974, "beta": 107.35}, "sites": [["Sn", "2a", 0, 0, 0], ["N", "4i", 0.3891, 0, 0.7629], ["H", "4i", 0.294, 0, 0.7696], ["H", "4i", 0.3872, 0, 0.5567], ["F", "4i", 0.1195, 0, 0.7548]], "relaxed_in": "r²SCAN+rVV10", "starting_structure": "a measured one, of the deuterated compound, from the Crystallography Open Database"}, "values": {"conductivity_W_per_m_K": null}, "ground_state": {"method": "r²SCAN+rVV10", "program": "dft", "energy_above_hull_meV_per_atom": 0, "magnetic_order": "none"}, "notes_on_the_results": {"notes": ["The conductivity isn't settled, since the calculation gives its phonons a mean width of 17.9% of their frequencies, counting none as over 100%, which is too wide for the method, whose limit is 8%. That width may be the method's error, since the crystal has stiff bonds, with phonons up to 3513 cm⁻¹, and where such bonds swing, as in a molecular ion, this method can overstate four-phonon scattering. Without four-phonon scattering, whose calculated rates are unsure once they are so high, the mean width would be 3.1%. The fitted force constants give no imaginary phonon.", "Much of the heat would pass by tunnelling between modes, which this method overestimates in a crystal of weakly bound layers, chains or molecules. The solution itself came to 3.57 W/(m K), as a mean over directions. That and the figures below may be far off, and count as no values. In our tests, crystals that were too anharmonic mostly came out at 0.4 to 0.9 times their measured conductivities, but CuI at 4 times. The force constants were fitted to the forces in 158 randomly displaced supercells, with Born charges found by perturbation theory with r²SCAN.", "By direction, the solution came to 3.15 W/(m K) along a, 5.24 along b and 2.75 along c, and its principal values are 1.98, 3.48 and 5.24. The lowest lies 28° from the normal to a and b. The lowest isn't settled, since much of it is tunnelling between modes, which this method overestimates across weakly bound layers or chains. The middle principal value, 3.48, may be too high, since 52% of it is tunnelling between modes, which this method overestimates across weakly bound chains or molecules.", "The heat capacity is 3.21 MJ/(m³ K). In displacements as large as classical thermal motion's, the cubic forces are 27% of the harmonic ones. The strongest bonds set that figure, which says little of a loosely held atom. Over all the modes, most of which carry little heat, the phonons' widths are on average 17.9% of their frequencies, and would be 3.1% without four-phonon scattering. Four-phonon collisions make 33% of the scattering of those that carry the heat.", "Half of the heat is carried by phonons below 62 cm⁻¹, and nine tenths below 290, in a spectrum that reaches 3513 and whose widest gap runs from 1611 to 3338. Half is carried by free paths of over 7.3 nm, in modes that hold 1.3% of the heat capacity. Half is carried by phonons that are faster than 4.0 km/s, and half by those that live longer than 2.1 ps. These medians follow whichever modes still carry the heat, so more scattering can raise them.", "By frequency, in steps of 50 cm⁻¹ from zero, the shares of the heat are 20, 43, 12, 6, 6, 2, 0, 3 and 2%, with 5% above 450. By branch, counted from the lowest at each wavevector, the first 6 carry 11, 36, 27, 1, 1 and 5%, and the other 21 together 19%.", "These are the 8 modes with the largest shares of the heat on this mesh of 1,170 wavevectors, each with its number of equivalent wavevectors, its frequency, speed and lifetime, and their joint share: branch 3 at q = (1/5, 1/13, 0), ×4, 55 cm⁻¹, 6.4 km/s, 11 ps, 5.2%; branch 2 at q = (1/5, 1/13, 0), ×4, 35 cm⁻¹, 4.8 km/s, 8.2 ps, 2.2%; branch 2 at q = (2/5, 1/13, 0), ×4, 56 cm⁻¹, 5.8 km/s, 6.9 ps, 2.1%; branch 3 at q = (0, 1/13, 0), ×2, 54 cm⁻¹, 6.5 km/s, 6.0 ps, 1.9%; branch 2 at q = (3/5, 1/13, 0), ×4, 58 cm⁻¹, 6.0 km/s, 5.2 ps, 1.5%; branch 3 at q = (1/5, 0, 0), ×2, 34 cm⁻¹, 5.2 km/s, 9.8 ps, 1.5%; branch 2 at q = (2/5, 1/13, −1/9), ×4, 55 cm⁻¹, 5.9 km/s, 3.9 ps, 1.2%; branch 2 at q = (4/5, 1/13, 0), ×4, 60 cm⁻¹, 5.9 km/s, 4.2 ps, 1.2%. The modes nearest Γ also stand for the longer waves that the mesh misses, so their shares, and those of the lowest frequencies, depend on the mesh. The four-phonon rates are sampled at random, so the lifetime and share of a mode that is scattered mostly that way can be far off.", "It would be 56% higher without four-phonon scattering, the same with one isotope of each element, and 2% lower by relaxation times, which treat every collision as resisting the flow. Tunnelling between modes gives 32% of it, or 1.1 W/(m K), which is left out of the shares of the heat above. Our own correction for the longest sound waves, which phono3py's mesh samples poorly, gives 6% of the conductivity. In grains of 100 nm, whose walls scatter every phonon, it is 3.24 W/(m K), or 91% as much. Of the heat in those grains, tunnelling aside, half is carried below 67 cm⁻¹ and nine tenths below 391, and the lowest three branches carry 71%. Tunnelling isn't calculated again for the mean values without four-phonon scattering, with one isotope of each element and in grains, but is held at 1.1 W/(m K).", "By the fitted force constants, the lowest optical mode at Γ is 122 cm⁻¹, moving the atoms mostly along b, with 100% of its kinetic energy on F; and the lowest mode of the waves that double the cell, at the zone-boundary point q = (1, 0, 0), is 27 cm⁻¹, moving the atoms mostly along b, with 64% of its kinetic energy on Sn, 20% on F and 15% on N. Under 40 cm⁻¹ the fit can be off by tens of cm⁻¹, and can hide a weak instability.", "At 600 K its phonons are strongly damped. Heat then also shifts their frequencies, which is left out, and can change the value by a third or more. The widths and the four-phonon share may be too high, and the conductivity too low, since the crystal has stiff bonds, with phonons up to 3513 cm⁻¹, and where such bonds swing, as in a molecular ion, this method can overstate four-phonon scattering. Hydrogen's zero-point motion is large, and its effect on the force constants is left out. In our test, r²SCAN gave LiH 1.5 times its measured conductivity, and NaH 3 times a pressed pellet's.", "A separate calculation of its harmonic spectrum, by frozen waves, found no imaginary mode at its own wavevectors."]}, "run_times": {"this_property": ["Drawing of randomly displaced supercells: 1 s on 4 vCPUs (Intel Xeon).", "r²SCAN+rVV10 single point, 138 runs: from 6 s (27 atoms, 2×2×2 k-mesh) to 18 s (45 atoms, 8 k-points) on 4 vCPUs (AMD EPYC), summing to 26 min.", "r²SCAN+rVV10 single point, 24 runs: from 5 s to 10 s (both of those: 45 atoms, 12 k-points) on 16 vCPUs (AMD EPYC), summing to 2.9 min.", "r²SCAN DFPT permittivity and Born charges with their ground state (9 atoms, 120 k-points, further k-points of its own for the field's response): 10 s on 16 vCPUs (AMD EPYC).", "phono3py and FourPhonon, phonon Boltzmann transport with three-phonon scattering and randomly sampled four-phonon processes, after a fit of force constants to given forces (9 atoms, 1,170 three-phonon q-points): 4.7 min on 16 vCPUs (AMD EPYC).", "Together these used 3.8 vCPU-hours."]}}